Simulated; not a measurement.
{"material": "amorphous SiO₂/largely crystalline HfO₂ with an oxide layer of 75% B and 25% Sn", "family": "dipole layers between amorphous silica and largely crystalline hafnia", "design": {"dopant": "Sn", "codopant": "B", "share": 75}, "added_cations_1e14_per_cm2": {"B": 5.44, "Sn": 1.81}, "method": "Learned potentials made this structure. NEP89 quenched the two films, and PET-MAD relaxed them, and then, with every mass set to 25 u, melted the middle of the stack at 5000 K, held it at 3200 K for 4.5 ps, cooled it to 1400 K in 9 ps and then to 100 K, and relaxed it. r²SCAN at 500 eV (PAW, Γ point, dipole correction) then relaxed it for up to 12 steps, towards 0.12 eV/Å. Atoms tagged 0 stayed where the potentials put them, and those tagged 2 moved as one body. The undoped stacks' and crystalline oxides' values were calculated beforehand in the DFT code, with the same PAW files. A threshold shift is the vacuum step of a blank, which is the same stack with a layer of HfO₂, less this stack's.", "check_against_measurements": "This method missed its check: for six elements, differences between mean shifts were 0.32 V off, where 0.25 was allowed and predicting no change gives 0.44. That supports a large change's direction, and not its size. The other quantities are unchecked. No measured shift was compared for B. No measured shift was compared for Sn.", "limits": "There is no silicon channel, gate metal or fixed charge, and the layer was put at the interface by hand. The potentials have no explicit long-range electrostatics. PET-MAD's energies favour large dipoles more than r²SCAN's do, so it probably exaggerates differences between layers. The slab's free faces can set its gap. The melt's height is fixed by an assumed volume for each oxide, which the added thickness mostly repeats.", "note": "This is one small glass. Its step scatters from glass to glass by 0.6 to 1.2 V, depending on the layer, so only the mean of many is a prediction. A state's shares are as the DFT code divides it among the atoms, and another division would give other shares.", "zero_of_the_shifts": "The blank only adds HfO₂ to HfO₂, which should shift nothing, yet its vacuum step lies 0.26 ± 0.05 V from that of the stack with no layer, for an unknown cause. So the zero of these shifts is unsure by about that much, and those from the blank were mostly more negative than the measured ones. This layer's mean shift is negative from the blank and positive from the stack with no layer, so the calculation doesn't show which way it moves a threshold.", "threshold_shift_of_all_cells_V": {"mean": -0.013, "standard_error": 0.08, "cells": 111, "mean_from_the_stack_with_no_layer": 0.24}, "r2SCAN": {"vacuum_step_hafnia_less_silica_eV": -1.658, "slab_gap_eV": 3.598, "highest_filled_state_shares": {"O": 0.52, "Si": 0.01, "Hf": 0.02, "B": 0.03, "Sn": 0.43}, "lowest_empty_state_shares": {"O": 0.43, "Si": 0.0, "Hf": 0.51, "B": 0.01, "Sn": 0.05}, "threshold_shift_V": 0.488, "largest_force_left_eV_per_angstrom": 0.098, "dopants": {"B": {"effective_coordination_number": 2.97, "oxygen_bond_angstrom": 1.363, "share_of_its_oxygens_on_Si": 0.44, "share_of_its_oxygens_on_Hf": 0.19}, "Sn": {"effective_coordination_number": 3.42, "oxygen_bond_angstrom": 2.051, "share_of_its_oxygens_on_Si": 0.14, "share_of_its_oxygens_on_Hf": 0.43}}, "Si_O_Si_bridges": 41, "oxygens_on_one_Si": 14, "O_O_bonds": 1}, "structure_from_the_learned_potentials": {"cell_angstrom": [10.5, 10.5, 29.0], "elements": "O O O O O Si Si O O O O O O O Si O O Si O O O Si Si Si Si O O Si O O O Si O Si O O O O O O O Si O O O Si O Si O O Si Si O O Si O Si O O Si Si O O O Si O Si O O Si O Si Hf Hf Hf Hf Hf O O O O Hf O O Hf O Hf Hf Hf O O O O Hf O Hf O O O O O O O O O O O O O O O Hf Hf O Hf O Hf O O O Hf O Hf O O O O Hf O Hf O Hf Hf Hf O O O O O O O O O Hf O B B O O O O Sn O O B B O O B O B O O Sn O", "tags": "111011110011111000011110100010110000011011011000010000010010110001100001212121212122212122111222111222212211211212212212111122111111212212212211111111111111111111111", "positions_angstrom": [[5.467, 1.0, 12.467], [2.377, 7.663, 10.622], [2.099, 4.985, 10.271], [6.349, 4.383, 5.928], [6.981, 8.791, 9.669], [5.125, 5.063, 16.583], [1.809, 6.278, 11.242], [1.304, 2.157, 10.163], [3.03, 7.819, 6.28], [0.044, 4.913, 8.658], [10.067, 0.323, 10.136], [9.019, 4.011, 13.976], [10.226, 2.144, 12.225], [5.434, 4.351, 15.182], [2.618, 1.389, 10.716], [4.617, 9.996, 6.449], [5.6, 1.878, 5.934], [1.66, 4.864, 8.715], [2.139, 3.711, 7.682], [0.212, 6.428, 11.514], [8.058, 6.98, 11.51], [9.172, 2.472, 13.432], [2.474, 8.907, 9.597], [7.954, 4.515, 6.192], [6.743, 7.573, 10.797], [3.749, 8.804, 8.629], [10.024, 2.492, 7.614], [2.183, 3.877, 6.062], [6.232, 2.624, 10.486], [4.959, 3.397, 8.008], [1.195, 9.475, 12.914], [8.879, 4.473, 15.566], [3.728, 3.622, 5.632], [8.817, 10.15, 6.328], [9.662, 0.844, 5.597], [1.021, 2.878, 5.466], [1.15, 9.013, 8.627], [7.768, 2.073, 12.708], [6.317, 6.53, 9.592], [2.187, 6.271, 8.12], [4.022, 4.454, 17.655], [6.298, 2.346, 12.107], [5.723, 0.973, 8.407], [9.698, 8.333, 10.066], [2.611, 10.28, 10.449], [6.803, 7.678, 8.479], [1.872, 5.429, 5.653], [10.202, 9.527, 9.111], [5.679, 7.827, 7.31], [2.698, 1.599, 12.318], [5.149, 3.364, 6.38], [10.038, 2.383, 5.986], [9.385, 9.998, 7.83], [8.171, 4.303, 7.808], [5.798, 0.552, 6.825], [3.819, 2.062, 9.916], [9.48, 3.697, 8.556], [8.848, 3.365, 5.446], [9.264, 2.953, 9.971], [4.233, 8.568, 7.115], [9.562, 7.564, 11.476], [8.08, 3.241, 16.252], [7.244, 10.468, 6.445], [8.555, 5.945, 5.676], [9.135, 7.288, 6.395], [5.653, 3.584, 12.932], [5.236, 2.303, 9.213], [8.223, 7.359, 7.754], [0.26, 7.228, 6.573], [1.817, 6.752, 6.608], [8.934, 8.699, 5.594], [10.278, 1.852, 10.631], [0.974, 1.298, 23.118], [5.087, 4.879, 19.479], [3.569, 3.048, 22.033], [10.485, 8.317, 19.341], [8.817, 6.548, 22.01], [3.735, 3.081, 19.871], [2.453, 4.796, 21.737], [3.905, 6.543, 19.907], [7.698, 4.798, 21.725], [2.636, 2.909, 18.021], [4.94, 3.052, 23.506], [7.382, 10.042, 23.543], [6.234, 1.296, 23.129], [9.083, 10.074, 19.876], [3.57, 6.549, 22.03], [7.733, 3.051, 18.168], [8.815, 10.047, 22.009], [2.126, 3.045, 23.554], [9.102, 6.704, 19.902], [9.068, 8.296, 17.881], [3.825, 9.986, 19.863], [6.234, 4.797, 23.126], [10.184, 3.047, 23.485], [0.979, 4.795, 23.12], [8.291, 5.928, 16.021], [9.753, 1.554, 14.663], [1.022, 3.287, 19.203], [4.979, 1.304, 21.547], [4.98, 8.298, 21.546], [7.383, 6.548, 23.541], [2.125, 6.548, 23.546], [4.293, 9.702, 13.495], [7.699, 8.297, 21.722], [10.226, 1.301, 21.528], [6.405, 6.484, 19.522], [1.164, 10.05, 19.721], [10.227, 8.302, 21.53], [3.863, 1.254, 17.947], [2.786, 7.601, 15.738], [6.236, 8.295, 23.125], [7.847, 6.6, 17.977], [7.382, 3.049, 23.543], [0.978, 8.299, 23.117], [6.39, 4.861, 17.619], [3.568, 10.051, 22.029], [4.938, 10.051, 23.501], [6.591, 8.349, 17.836], [2.124, 10.048, 23.55], [0.16, 0.476, 16.035], [2.095, 3.521, 16.207], [5.255, 1.286, 19.455], [6.317, 9.989, 19.768], [10.185, 6.549, 23.484], [4.938, 6.549, 23.506], [1.319, 1.246, 17.774], [5.183, 8.188, 19.403], [9.602, 8.46, 12.833], [2.581, 10.096, 18.233], [1.366, 4.879, 14.346], [10.452, 5.012, 19.471], [8.816, 3.048, 22.01], [10.434, 1.266, 19.376], [2.451, 1.3, 21.735], [10.227, 4.796, 21.532], [2.079, 0.543, 15.437], [2.454, 8.301, 21.736], [4.977, 4.802, 21.547], [0.974, 9.097, 17.411], [10.182, 10.053, 23.483], [7.698, 1.297, 21.731], [0.985, 6.596, 18.936], [7.74, 9.956, 18.332], [5.61, 7.98, 11.932], [2.504, 5.013, 13.598], [0.054, 9.11, 13.541], [3.552, 4.191, 13.817], [6.735, 1.218, 17.973], [4.816, 6.644, 16.519], [8.882, 4.806, 18.33], [2.598, 0.15, 13.613], [3.837, 8.458, 17.721], [2.565, 5.965, 12.625], [1.159, 4.222, 15.548], [5.296, 10.183, 12.738], [9.004, 2.717, 19.791], [10.435, 4.373, 16.134], [3.776, 7.568, 16.618], [9.323, 0.82, 17.644], [4.885, 4.054, 13.946], [6.243, 3.134, 19.583], [10.367, 9.305, 14.911], [0.721, 7.435, 16.075], [6.227, 9.308, 12.189]]}, "structure_after_r2SCAN": {"cell_angstrom": [10.5, 10.5, 29.0], "elements": "O O O O O Si Si O O O O O O O Si O O Si O O O Si Si Si Si O O Si O O O Si O Si O O O O O O O Si O O O Si O Si O O Si Si O O Si O Si O O Si Si O O O Si O Si O O Si O Si Hf Hf Hf Hf Hf O O O O Hf O O Hf O Hf Hf Hf O O O O Hf O Hf O O O O O O O O O O O O O O O Hf Hf O Hf O Hf O O O Hf O Hf O O O O Hf O Hf O Hf Hf Hf O O O O O O O O O Hf O B B O O O O Sn O O B B O O B O B O O Sn O", "tags": "111011110011111000011110100010110000011011011000010000010010110001100001212121212122212122111222111222212211211212212212111122111111212212212211111111111111111111111", "positions_angstrom": [[5.495, 0.75, 12.249], [2.39, 7.668, 10.61], [2.135, 4.973, 10.259], [6.349, 4.383, 5.928], [6.95, 8.732, 9.721], [5.011, 4.96, 16.377], [1.826, 6.276, 11.208], [1.314, 2.147, 10.136], [3.03, 7.819, 6.28], [0.044, 4.913, 8.658], [10.065, 0.305, 10.135], [8.953, 3.936, 13.811], [10.226, 2.096, 12.18], [5.314, 4.195, 15.013], [2.628, 1.392, 10.707], [4.617, 9.996, 6.449], [5.6, 1.878, 5.934], [1.66, 4.864, 8.715], [2.139, 3.711, 7.682], [0.222, 6.384, 11.433], [8.068, 6.819, 11.402], [9.134, 2.381, 13.344], [2.474, 8.912, 9.589], [7.954, 4.515, 6.192], [6.722, 7.441, 10.776], [3.749, 8.804, 8.629], [10.024, 2.492, 7.614], [2.183, 3.877, 6.062], [6.281, 2.56, 10.432], [4.959, 3.397, 8.008], [1.104, 9.438, 12.748], [8.794, 4.38, 15.395], [3.728, 3.622, 5.632], [8.817, 10.15, 6.328], [9.662, 0.844, 5.597], [1.021, 2.878, 5.466], [1.15, 9.013, 8.627], [7.741, 1.893, 12.664], [6.297, 6.471, 9.519], [2.187, 6.271, 8.12], [3.903, 4.352, 17.441], [6.291, 2.148, 12.017], [5.723, 0.973, 8.407], [9.67, 8.301, 10.004], [2.625, 10.284, 10.436], [6.803, 7.678, 8.479], [1.872, 5.429, 5.653], [10.202, 9.527, 9.111], [5.679, 7.827, 7.31], [2.699, 1.553, 12.316], [5.149, 3.364, 6.38], [10.038, 2.383, 5.986], [9.385, 9.998, 7.83], [8.171, 4.303, 7.808], [5.798, 0.552, 6.825], [3.83, 2.084, 9.93], [9.48, 3.697, 8.556], [8.848, 3.365, 5.446], [9.265, 2.944, 9.962], [4.233, 8.568, 7.115], [9.537, 7.474, 11.373], [7.964, 3.15, 16.042], [7.244, 10.468, 6.445], [8.555, 5.945, 5.676], [9.135, 7.288, 6.395], [5.542, 3.315, 12.835], [5.236, 2.299, 9.199], [8.223, 7.359, 7.754], [0.26, 7.228, 6.573], [1.817, 6.752, 6.608], [8.934, 8.699, 5.594], [10.288, 1.838, 10.592], [0.894, 1.163, 22.889], [4.996, 4.76, 19.256], [3.489, 2.914, 21.804], [10.403, 8.193, 19.12], [8.737, 6.413, 21.781], [3.657, 2.946, 19.648], [2.373, 4.662, 21.508], [3.815, 6.416, 19.674], [7.618, 4.664, 21.496], [2.558, 2.777, 17.813], [4.86, 2.918, 23.278], [7.302, 9.908, 23.314], [6.154, 1.162, 22.9], [8.997, 9.94, 19.655], [3.49, 6.415, 21.801], [7.647, 2.925, 17.96], [8.735, 9.913, 21.78], [2.046, 2.911, 23.325], [9.021, 6.581, 19.676], [8.976, 8.178, 17.662], [3.749, 9.855, 19.635], [6.154, 4.663, 22.898], [10.104, 2.913, 23.256], [0.899, 4.661, 22.891], [8.203, 5.832, 15.829], [9.72, 1.48, 14.576], [0.944, 3.172, 18.987], [4.899, 1.17, 21.319], [4.9, 8.164, 21.317], [7.303, 6.413, 23.312], [2.045, 6.414, 23.318], [4.243, 9.539, 13.349], [7.619, 8.163, 21.493], [10.146, 1.167, 21.299], [6.316, 6.362, 19.313], [1.09, 9.918, 19.511], [10.147, 8.167, 21.301], [3.789, 1.126, 17.726], [2.682, 7.548, 15.491], [6.156, 8.161, 22.896], [7.761, 6.489, 17.762], [7.302, 2.914, 23.314], [0.898, 8.164, 22.888], [6.275, 4.764, 17.407], [3.488, 9.916, 21.8], [4.858, 9.916, 23.272], [6.492, 8.222, 17.617], [2.044, 9.914, 23.322], [0.123, 0.358, 15.9], [1.98, 3.338, 15.996], [5.177, 1.16, 19.226], [6.24, 9.859, 19.547], [10.105, 6.414, 23.255], [4.858, 6.415, 23.277], [1.248, 1.12, 17.598], [5.096, 8.06, 19.175], [9.523, 8.382, 12.716], [2.511, 9.968, 18.012], [1.286, 4.793, 14.204], [10.358, 4.884, 19.237], [8.736, 2.914, 21.781], [10.357, 1.138, 19.178], [2.371, 1.166, 21.506], [10.147, 4.662, 21.303], [2.067, 0.362, 15.323], [2.374, 8.167, 21.508], [4.897, 4.668, 21.318], [0.876, 8.98, 17.209], [10.102, 9.919, 23.254], [7.618, 1.163, 21.503], [0.89, 6.468, 18.7], [7.651, 9.831, 18.111], [5.609, 7.736, 11.962], [2.438, 4.95, 13.484], [-0.021, 9.049, 13.391], [3.454, 4.074, 13.605], [6.652, 1.093, 17.757], [4.694, 6.531, 16.262], [8.766, 4.68, 18.129], [2.568, 0.006, 13.486], [3.75, 8.339, 17.488], [2.545, 5.996, 12.616], [1.059, 4.093, 15.374], [5.298, 9.963, 12.625], [8.928, 2.596, 19.578], [10.343, 4.256, 15.982], [3.675, 7.475, 16.368], [9.246, 0.711, 17.455], [4.771, 3.869, 13.79], [6.16, 3.015, 19.357], [10.307, 9.212, 14.76], [0.635, 7.34, 15.848], [6.284, 9.032, 12.285]]}, "run_times": ["melt and quench of 2 cells with the learned potential PET-MAD, 64 runs (165 atoms): 3,891 to 7,274 s each on 4 vCPUs (AMD EPYC).", "r²SCAN relaxation, 127 runs (165 atoms): 132 to 909 s each on 16 vCPUs (AMD EPYC, Intel Xeon).", "HSE06 single point, 4 runs (165 atoms): 714 to 772 s each on 16 vCPUs (Intel Xeon)."]}